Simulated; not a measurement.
{"formula": "MnGaCr2Te6", "space_group": "R3", "property": "orbital make-up of the electronic states", "method": {"name": "r²SCAN+rVV10, with Löwdin's projections of the states", "program": "our DFT code", "known_error": "In our tests on 61 crystals, our DFT code and VASP agreed within 0.05 eV on a centre and 1 point on a share nine times in ten, but another choice of orbitals often changes a share by 10 to 60% of itself, and typically moves a centre by 0.1 eV, or by 0.3 for an early metal's d and 0.7 for a metal's p."}, "notes": ["Our DFT code projects the states on free atoms' orbitals, made orthogonal by Löwdin's method, and our own script averages over energy, so counts and shares are approximate.", "A shell's centre is the mean energy of the middle 80% of its filled states, over all its element's atoms, and its marks are the means around their 10% and 90% points. Its count includes its share of the bonds, so a formally empty shell has one too.", "Energies are from the Fermi level, and states are counted down to −12 eV, or −17 for Ga 4s, Ga 4p, Cr 3d, Te 5s and Te 5p. A shell may have gaps between its marks, so its centre is a mean and needn't be a level. Weight in a distant band can pull a mark far out, and the centre too.", "Densities of states are of both spins, and are converged to about 5%, except beside narrow peaks and in dips. Those at the Fermi level are averaged over about 0.1 eV, so beside a steep edge they take in its tail.", "The rest of the states lies in shells that aren't named, such as most elements' outer s, or in no orbital, as between the atoms. Most metals' empty p shells aren't projected on, so their neighbours' counts and shares take in part of that weight.", "These states are calculated without spin–orbit coupling, which would split Te 5p.", "The remaining notes are on the crystal's structure and ground state.", "r²SCAN+rVV10 can give a metal moments that are too large, or that the real one lacks, and can choose the wrong order."], "caution": "The crystal's structure or ground state is in some doubt; see the notes after the results.", "values": {"filled_shells": {"Mn 3d": {"electrons_per_atom": 5.4, "centre_eV": -3.62, "lower_mark_eV": -4.7, "upper_mark_eV": -1.9}, "Ga 4s": {"electrons_per_atom": 1.2, "centre_eV": -6.91, "lower_mark_eV": -12.3, "upper_mark_eV": -2.5}, "Ga 4p": {"electrons_per_atom": 1.9, "centre_eV": null, "lower_mark_eV": null, "upper_mark_eV": -1.5}, "Cr 3d": {"electrons_per_atom": 4.9, "centre_eV": -2.37, "lower_mark_eV": -4.2, "upper_mark_eV": -1.2}, "Te 5s": {"electrons_per_atom": 1.8, "centre_eV": -11.42, "lower_mark_eV": -12.4, "upper_mark_eV": -8.2}, "Te 5p": {"electrons_per_atom": 4.4, "centre_eV": -2.95, "lower_mark_eV": -5.4, "upper_mark_eV": -1.0}}, "states_at_the_fermi_level_per_eV_per_atom": 0.22, "mean_states_per_eV_per_atom_in_ranges_from_the_fermi_level": {"−1.5 to 0 eV": 0.52, "−0.3 to 0 eV": 0.32, "0 to 0.3 eV": 0.34, "0 to 1.5 eV": 0.46}, "shares_at_the_fermi_level_percent": {"Te 5p": 63, "Cr 3d": 19, "Mn 3d": 9, "Te 5s": 4, "Ga 4p": 2, "Ga 4s": 1, "the rest": 3}, "states_at_the_fermi_level_per_eV_per_atom_of_its_element": {"Mn 3d": 0.2, "Ga 4s": 0.019, "Ga 4p": 0.051, "Cr 3d": 0.21, "Te 5s": 0.014, "Te 5p": 0.23}}, "structure": {"cell": {"a": 6.957, "c": 18.632}, "sites": [["Mn", "3a", 0, 0, 0], ["Ga", "3a", 0, 0, 0.4922], ["Cr", "3a", 0, 0, 0.1933], ["Cr", "3a", 0, 0, 0.6892], ["Te", "9b", -0.0015, 0.6884, 0.5964], ["Te", "9b", 0.0314, 0.3542, 0.7627]], "relaxed_in": "r²SCAN+rVV10", "starting_structure": "a calculated one from the Alexandria database"}, "ground_state": {"method": "r²SCAN+rVV10", "program": "our DFT code", "energy_above_hull_meV_per_atom": 92, "magnetic_order": "ferromagnetic"}, "notes_on_the_results": {"notes": ["Part of Ga 4p lies far down, among the s bands, which pull its lower mark down to −11.8 eV, and can pull its centre too, which comes out at −5.74 eV, so neither is given as a value.", "Within 1.5 eV of the Fermi level the density of states, per eV and atom and averaged over about 0.1 eV, is highest (1.08) at +1.45 eV. Within 1.5 eV of the Fermi level it is lowest (0.15) at −0.40 eV.", "The remaining notes are on the crystal's structure and ground state.", "The Mn ions lie on a symmetry axis and, by a rough count from the net moment, may have their d level partly filled, and no run started from a Jahn–Teller distortion that alternates from ion to ion. So r²SCAN+rVV10 could have missed a gap that needs such a distortion, or an order of the orbitals or charges."]}, "run_times": {"this_property": ["Our DFT code, r²SCAN+rVV10 single point with density of states (10 atoms, 6×6×6 k-mesh, 12×12×12 k-mesh for the density of states, spin-polarised): 4.8 min on 16 vCPUs (Intel Xeon)."]}}